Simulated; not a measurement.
{"formula": "CoAlSi", "space_group": "P2_1/m", "property": "plasma frequency and Fermi velocity", "method": {"name": "r²SCAN", "program": "The DFT code and BoltzTraP2 26.3.1", "known_error": "In our tests on 28 metals, its plasma frequencies missed the measured ones by 13% in the median and were mostly too high, most of all in the magnets Fe and FeSn, at 1.7 and 2.6 times the measured."}, "notes": ["BoltzTraP2 interpolated the bands from 1775 irreducible k-points. The sums over the Fermi surface are at 300 K, without spin–orbit coupling. The plasma frequency is Drude's, unscreened. All electrons are taken to have one mean free path λ, which isn't calculated. Correlations that make electrons heavier are left out.", "The remaining notes are on the crystal's structure and ground state.", "r²SCAN puts the magnetic metals Cr, Fe and Co too low in energy beside many of their compounds, so one that has been made can seem unstable, most of all where that element is among its competing phases."], "structure": {"cell": {"a": 4.54, "b": 3.862, "c": 4.836, "beta": 108.68}, "sites": [["Co", "2e", 0.1217, 0.25, 0.3876], ["Al", "2e", 0.1496, 0.25, 0.8988], ["Si", "2e", 0.6208, 0.25, 0.399]], "relaxed_in": "r²SCAN", "starting_structure": "a calculated one from the Alexandria database"}, "values": {"plasma_frequency_eV": 4.27, "rms_fermi_velocity_1e5_m_per_s": 4.32, "resistivity_times_mean_free_path_1e-16_ohm_m2": 12.8, "lowest_plasma_frequency_eV": 4.01, "highest_plasma_frequency_eV": 4.54, "resistivity_times_mean_free_path_along_best_axis_1e-16_ohm_m2": 11.1, "resistivity_times_mean_free_path_along_worst_axis_1e-16_ohm_m2": 16.4}, "ground_state": {"method": "r²SCAN", "program": "dft", "energy_above_hull_meV_per_atom": 67, "magnetic_order": "none"}, "notes_on_the_results": {"notes": ["The plasma frequency is 4.54 eV at 12° from the normal to the bc plane, 4.25 along b and 4.01 at 12° from c, with a root mean square of 4.27.", "The resistivity times λ is 11.1 × 10⁻¹⁶ Ω m² at 30° from the normal to the bc plane, 12.0 along b and 16.4 at 30° from c, with a harmonic mean of 12.8."]}, "run_times": {"this_property": ["r²SCAN single point with band energies (6 atoms, 560 k-points, bands at 256 k-points): 13 s on 4 vCPUs (AMD EPYC).", "r²SCAN single point with band energies, 4 runs (6 atoms, 560 k-points): from 7 s (bands at 320 k-points) to 11 s (bands at 1,775 k-points) on 16 vCPUs (AMD EPYC), summing to 33 s.", "BoltzTraP2, band interpolation and Boltzmann transport, 3 runs (6 atoms, 4 bands): from 7 s (256 irreducible k-points) to 19 s (1,775 irreducible k-points) on 4 vCPUs (AMD EPYC), summing to 35 s.", "Together these used 12 vCPU-minutes."]}}